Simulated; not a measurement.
{"formula": "Na2HgMnI6", "space_group": "R3", "property": "relaxed structure and formation energy", "method": {"name": "r²SCAN+U+rVV10 (U = 1.7 eV on Mn)", "program": "our DFT code", "known_error": "On oxides and halides with a U in our tests, it missed measured formation enthalpies by 0.03 eV per atom and volumes by 2% on average. Its competing phases and elements may have used any of our builds. Put on one zero, their energies agreed within 0.13 meV per atom in nine of ten, but about one magnetic run in fifty ended in another state."}, "notes": ["A learned potential took the relaxation's first steps, and DFT finished it. No distortion of lower symmetry was looked for, except any that an order of spins or orbitals brings, so the crystal may be unstable against one.", "The values with spin–orbit coupling rest on a further run, with no atom moved and the spins started along c. All the others leave it out. In our tests on six compounds, our DFT code and VASP differed by 0.01 eV per atom on average in the coupling's effect on the formation energy.", "The hull is built from a list of measured and predicted phases of these elements, in the same method. Most of those were relaxed by a learned potential and then loosely by DFT, which in a few left the potential's cell as it was.", "The energies of the metals with a U, and of O₂, F₂ and Cl₂, each have a shift that is fitted to measured formation enthalpies.", "A label such as Na1 counts that element's sites, in the structure's order.", "The formation energy is relative to bcc Na, solid Hg, Mn's fitted energy and solid I₂.", "Our list of phases has no other structure of this formula, so none was compared.", "Its gap is called direct or indirect in the zone of the magnetic cell, which is twice as large as the crystal's primitive cell and folds its bands.", "In our tests on five chlorides and bromides, the gap in r²SCAN with a U was up to 1.5 eV too narrow.", "With spin–orbit coupling a gap in r²SCAN+U+rVV10 is usually too narrow, so it needn't be nearer the real one than the gap without.", "r²SCAN+U+rVV10 can choose the wrong magnetic order, or give one to a crystal that really has none."], "caution": "Some of these results are doubtful; see the notes after them.", "values": {"formation_energy_eV_per_atom": -0.897, "energy_above_hull_meV_per_atom": 46, "band_gap_eV": 2.02, "gap_is_direct": true, "least_direct_gap_eV": 2.02, "density_g_per_cm3": 4.94, "volume_Å3_per_atom": 35.77, "magnetic_order": "antiferromagnetic", "kind_of_order_is_decided_in_this_method": true, "net_moment_μB_per_formula_unit": 0.0, "formation_energy_with_spin_orbit_eV_per_atom": -0.884, "band_gap_with_spin_orbit_eV": 1.8, "dimensions_of_bonding": 3, "is_polar": true, "nearest_neighbours_Å": {"Mn–I": 2.92, "Hg–I": 3.01, "Na–I": 3.12}, "neighbours": {"Na1": "6 I (3 at 3.12 and 3 at 3.14 Å) [NaI₆ octahedron, angles 82 to 96°]", "Na2": "6 I (3 at 3.12 and 3 at 3.13 Å) [NaI₆ octahedron, angles 86 to 93°]", "Hg": "6 I (3 at 3.01 and 3 at 3.08 Å) [HgI₆ octahedron, angles 85 to 93°]", "Mn": "6 I (3 at 2.92 and 3 at 2.96 Å) [MnI₆ octahedron]", "I1": "1 Mn at 2.96 Å, 1 Hg at 3.01 Å and 2 Na at 3.13 and 3.14 Å", "I2": "1 Mn at 2.92 Å, 1 Hg at 3.08 Å and 2 Na at 3.12 Å"}, "shortest_distances_of_other_pairs_Å": {"Na–Hg": 3.66, "Na–Mn": 3.79}, "lowest_mixture_of_other_formulas": [{"formula": "NaI", "space_group": "Fm-3m", "share_of_atoms": 0.4, "formation_energy_eV_per_atom": -1.472, "structure_is_from": "the Materials Project"}, {"formula": "HgI2", "space_group": "Cmc2_1", "share_of_atoms": 0.3, "formation_energy_eV_per_atom": -0.332, "structure_is_from": "the Materials Project"}, {"formula": "MnI2", "space_group": "P-3m1", "share_of_atoms": 0.3, "formation_energy_eV_per_atom": -0.848, "structure_is_from": "the Materials Project"}], "energy_above_that_mixture_meV_per_atom": 46}, "structure": {"cell": {"a": 7.498, "c": 22.037}, "sites": [["Na", "3a", 0, 0, 0], ["Na", "3a", 0, 0, 0.4952], ["Hg", "3a", 0, 0, 0.1662], ["Mn", "3a", 0, 0, 0.8282], ["I", "9b", 0.0073, 0.6849, 0.9076], ["I", "9b", 0.0104, 0.354, 0.4182]], "relaxed_in": "r²SCAN+U+rVV10 (U = 1.7 eV on Mn)", "before_relaxation": {"source": "a calculated one from the Alexandria database", "space_group": "R3", "cell": {"a": 7.643, "c": 23.068}, "sites": [["Na", "3a", 0, 0, 0], ["Na", "3a", 0, 0, 0.4927], ["Hg", "3a", 0, 0, 0.1679], ["Mn", "3a", 0, 0, 0.827], ["I", "9b", 0.0068, 0.6937, 0.903], ["I", "9b", 0.0102, 0.3625, 0.4214]]}}, "notes_on_the_results": {"notes": ["Through its 6 I, Na1 shares faces with 1 Hg and 1 Mn, and corners with 6 Na (Na–I–Na 128 to 133°), 3 Hg and 3 Mn. Through its 6 I, Na2 shares edges with 3 Hg and 3 Mn, and corners with 6 Na (Na–I–Na 128 to 133°). Through its 6 I, Hg shares a face with 1 Na, edges with 3 Na and 3 Mn, and corners with 3 Na. Through its 6 I, Mn shares a face with 1 Na, edges with 3 Na and 3 Hg, and corners with 3 Na.", "The spins lie 7.5 Å or more apart and hardly couple, so they would be paramagnetic at all but the lowest temperatures.", "Occupations of the d shells' natural orbitals, out of 1 for each spin, with U = 1.7 eV on Mn: Mn, majority 1.00 × 5 and minority 0.11 × 2, 0.02 × 3.", "Its band edges weren't searched for again with spin–orbit coupling, so its gap with that may be too wide."]}, "run_times": {"relaxation_and_ground_state": ["The learned potential PET-OMat, first guess at the structure, which DFT may not use (10 atoms): 10 s on 4 vCPUs (Intel Xeon).", "Our DFT code, r²SCAN+U+rVV10 single point, 3 runs (10 atoms, spin-polarised): from 14 s (25 k-points, light settings) to 20 s (25 k-points) on 4 vCPUs (Intel Xeon), summing to 52 s.", "Our DFT code, r²SCAN+U+rVV10 single point, 3 runs (20 atoms, 16 k-points, spin-polarised, light settings): 9 to 19 s each on 16 vCPUs (Intel Xeon), summing to 47 s.", "Our DFT code, r²SCAN+U+rVV10 relaxation, 4 runs (spin-polarised): from 17 s (10 atoms, 100 k-points, 2 steps) to 90 s (20 atoms, 64 k-points, 2 steps) on 16 vCPUs (Intel Xeon), summing to 2.5 min.", "Our DFT code, r²SCAN+U+rVV10 single point with band energies, 4 runs (20 atoms, spin-polarised): from 34 s (12 k-points, bands at 14 k-points) to 2.2 min (64 k-points, bands at 83 k-points) on 16 vCPUs, summing to 6.4 min.", "Our DFT code, r²SCAN+U+rVV10+SOC single point with band energies (20 atoms, 12 k-points, bands at 14 k-points): 86 s on 16 vCPUs (Intel Xeon).", "Together these used 3.0 vCPU-hours."]}}